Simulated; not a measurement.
{"formula": "Zn4TeSe3", "space_group": "P-43m", "property": "quasiparticle band gap", "method": {"name": "G₀W₀ from r²SCAN, without phonons or spin–orbit coupling, but for the values that name the coupling", "program": "dft", "known_error": "In our tests on 16 semiconductors with heavy atoms, none an oxide, G₀W₀ from r²SCAN missed the measured band gap by 0.2 eV on average without spin–orbit coupling, and by 0.13 with it."}, "notes": ["For the gap with spin–orbit coupling, each band edge is moved as the coupling moves it in r²SCAN.", "The DFT code gives the quasiparticle levels, and our own scripts extrapolate them in plane waves and k-points and interpolate them onto a denser mesh of k-points."], "structure": {"cell": {"a": 5.754}, "sites": [["Zn", "4e", 0.2591, 0.2591, 0.2591], ["Te", "1a", 0, 0, 0], ["Se", "3c", 0, 0.5, 0.5]], "relaxed_in": "r²SCAN+rVV10", "starting_structure": "an ordered model of a disordered alloy, made by putting other elements into a structure from the Materials Project or the Crystallography Open Database and relaxing it with the learned potential PET-OMat"}, "values": {"band_gap_eV": 2.43, "gap_type": "direct", "valence_top_at": "Γ", "conduction_bottom_at": "Γ", "least_direct_gap_eV": 2.43, "numerical_error_eV": 0.07, "quasiparticle_weight_at_valence_top": 0.78, "quasiparticle_weight_at_conduction_bottom": 0.81, "gap_between_the_same_states_in_r²SCAN_eV": 1.62, "gap_between_the_same_states_with_bare_exchange_eV": 7.9, "band_gap_with_spin_orbit_eV": 2.26, "least_direct_gap_with_spin_orbit_eV": 2.26}, "ground_state": {"method": "r²SCAN+rVV10", "program": "dft", "energy_above_hull_meV_per_atom": 20, "band_gap_eV": 1.57, "band_gap_with_spin_orbit_eV": 1.4, "magnetic_order": "none"}, "notes_on_the_results": {"notes": ["G₀W₀ starts from r²SCAN without rVV10, whose gap on this structure is 1.62 eV.", "On 54 k-points, with the screening and the empty bands cut off at 100 eV, G₀W₀'s gap is an unconverged 2.37 eV. Extrapolating the mesh, from 27 and 54 points, changes that by +0.05 eV. Extrapolating the basis, by runs with harder PAW files and cutoffs of up to 260 eV on a coarser mesh, and by a remainder that is fitted to higher cutoffs in small cells, changes it by +0.01 eV. The numerical error is about ±0.07 eV, mostly from the basis."]}, "run_times": {"this_property": ["G₀W₀@r²SCAN quasiparticle energies with their ground state, 6 runs (8 atoms): from 13 s (4 k-points, 537 bands, 105 eV screening cutoff) to 63 s (4 k-points, 1,886 bands, 260 eV screening cutoff) on 4 vCPUs, summing to 3.4 min.", "r²SCAN+rVV10 single point with band energies (8 atoms, 54 k-points, bands at 6 k-points): 9 s on 4 vCPUs (Intel Xeon).", "r²SCAN single point, 2 runs (8 atoms): 8 s (54 k-points) and 8 s (256 k-points) on 4 vCPUs (AMD EPYC).", "r²SCAN single point with band energies, 2 runs (8 atoms, 54 k-points): 7 s (bands at 3 k-points) and 10 s (bands at 36 k-points) on 4 vCPUs (AMD EPYC).", "r²SCAN+SOC single point with band energies (8 atoms, 54 k-points, with a search for the band edges over many further k-points): 9 s on 16 vCPUs (AMD EPYC).", "Together these used 19 vCPU-minutes."]}}